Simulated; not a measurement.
{"formula": "LiZnPO4", "space_group": "Cc", "property": "relaxed structure and ground state", "method": {"name": "LDA", "program": "dft", "in_general": "The crystal is relaxed with density functional theory in a plane-wave PAW code, using LDA, the local density approximation, with spin. DFT starts from a learned potential's guess (PET-MAD or PET-OMat) where that lies near the starting structure, and from the starting structure too where the guess goes far. A few collinear magnetic orders are tried wherever a moment survives, and the relaxation keeps the starting symmetry unless such an order lowers it. All this is at 0 K, for perfectly ordered crystals, without zero-point energy, spin–orbit coupling, a Hubbard U or long-range dispersion forces.", "caveats": ["Its PAW files were made for PBE, and in tests two programs' LDA formation energies typically differed by 0.01 eV per atom, and by 0.02 in oxides."]}, "structure": {"cell": {"a": 17.015, "b": 9.587, "c": 16.834, "beta": 111.18}, "sites": [["Li", "4a", 0, 0.0344, 0], ["Li", "4a", 0.0279, 0.435, 0.4981], ["Li", "4a", 0.0366, 0.3224, 0.7479], ["Li", "4a", 0.0688, 0.2098, 0.2493], ["Li", "4a", 0.2465, 0.2878, 0.9986], ["Li", "4a", 0.2814, 0.1893, 0.4984], ["Li", "4a", 0.2871, 0.0732, 0.7485], ["Li", "4a", 0.318, 0.459, 0.2495], ["Zn", "4a", 0.1209, 0.2115, 0.6234], ["Zn", "4a", 0.1542, 0.3201, 0.1233], ["Zn", "4a", 0.1624, 0.4342, 0.3729], ["Zn", "4a", 0.1888, 0.036, 0.8725], ["Zn", "4a", 0.3715, 0.0377, 0.1227], ["Zn", "4a", 0.4035, 0.427, 0.6238], ["Zn", "4a", 0.4101, 0.313, 0.8727], ["Zn", "4a", 0.4417, 0.2121, 0.3731], ["P", "4a", 0.189, 0.0336, 0.0606], ["P", "4a", 0.2175, 0.4344, 0.5623], ["P", "4a", 0.2211, 0.3149, 0.8098], ["P", "4a", 0.2523, 0.2141, 0.3112], ["P", "4a", 0.4368, 0.2848, 0.0604], ["P", "4a", 0.4692, 0.1848, 0.5624], ["P", "4a", 0.4729, 0.0654, 0.8093], ["P", "4a", 0.5004, 0.4657, 0.3113], ["O", "4a", 0.0139, 0.1923, 0.8247], ["O", "4a", 0.0159, 0.2494, 0.6388], ["O", "4a", 0.0457, 0.4109, 0.0779], ["O", "4a", 0.0527, 0.3467, 0.3258], ["O", "4a", 0.0786, 0.0277, 0.2991], ["O", "4a", 0.1111, 0.0302, 0.5723], ["O", "4a", 0.138, 0.3465, 0.5472], ["O", "4a", 0.1458, 0.4142, 0.792], ["O", "4a", 0.1725, 0.2489, 0.2339], ["O", "4a", 0.1744, 0.1912, 0.0453], ["O", "4a", 0.2016, 0.4747, 0.9823], ["O", "4a", 0.207, 0.0309, 0.4853], ["O", "4a", 0.2059, 0.2157, 0.7339], ["O", "4a", 0.2315, 0.223, 0.8881], ["O", "4a", 0.2357, 0.467, 0.1389], ["O", "4a", 0.2391, 0.2787, 0.3894], ["O", "4a", 0.2636, 0.0559, 0.3252], ["O", "4a", 0.2674, 0.0036, 0.1408], ["O", "4a", 0.2943, 0.339, 0.578], ["O", "4a", 0.3013, 0.402, 0.8266], ["O", "4a", 0.3307, 0.2735, 0.2983], ["O", "4a", 0.3591, 0.2215, 0.0726], ["O", "4a", 0.3894, 0.0967, 0.5459], ["O", "4a", 0.3969, 0.1633, 0.7919], ["O", "4a", 0.421, 0.5014, 0.7333], ["O", "4a", 0.4245, 0.4431, 0.0467], ["O", "4a", 0.4515, 0.2235, 0.9822], ["O", "4a", 0.4568, 0.034, 0.2334], ["O", "4a", 0.4561, 0.2797, 0.4848], ["O", "4a", 0.4856, 0.0253, 0.3888], ["O", "4a", 0.4849, 0.471, 0.8886], ["O", "4a", 0.4856, 0.2807, 0.6401]], "relaxed_in": "LDA", "starting_structure": "a measured one from the Crystallography Open Database", "before_relaxation": {"space_group": "Cc", "cell": {"a": 17.266, "b": 9.738, "c": 17.092, "beta": 111.03}, "sites": [["Li", "4a", 0, 0.031, 0], ["Li", "4a", 0.0293, 0.44, 0.4989], ["Li", "4a", 0.0356, 0.319, 0.7464], ["Li", "4a", 0.0679, 0.215, 0.2484], ["Li", "4a", 0.2471, 0.285, 0.9992], ["Li", "4a", 0.2838, 0.191, 0.4938], ["Li", "4a", 0.2854, 0.071, 0.7476], ["Li", "4a", 0.3157, 0.46, 0.2483], ["Zn", "4a", 0.1221, 0.2136, 0.6281], ["Zn", "4a", 0.1544, 0.3172, 0.1271], ["Zn", "4a", 0.1615, 0.4375, 0.3762], ["Zn", "4a", 0.187, 0.0344, 0.8756], ["Zn", "4a", 0.3726, 0.036, 0.1266], ["Zn", "4a", 0.4036, 0.4303, 0.6276], ["Zn", "4a", 0.4088, 0.3107, 0.8759], ["Zn", "4a", 0.4402, 0.2149, 0.3765], ["P", "4a", 0.1895, 0.0307, 0.0626], ["P", "4a", 0.2177, 0.4367, 0.5641], ["P", "4a", 0.2205, 0.3113, 0.8123], ["P", "4a", 0.2504, 0.2164, 0.3139], ["P", "4a", 0.4376, 0.283, 0.0622], ["P", "4a", 0.4686, 0.188, 0.5646], ["P", "4a", 0.4713, 0.0624, 0.8121], ["P", "4a", 0.4988, 0.4687, 0.3136], ["O", "4a", 0.0114, 0.1869, 0.8271], ["O", "4a", 0.0153, 0.2495, 0.6387], ["O", "4a", 0.0448, 0.4043, 0.0798], ["O", "4a", 0.0503, 0.352, 0.3279], ["O", "4a", 0.0768, 0.0291, 0.3028], ["O", "4a", 0.1136, 0.0322, 0.5742], ["O", "4a", 0.1401, 0.3489, 0.5498], ["O", "4a", 0.1464, 0.4101, 0.7956], ["O", "4a", 0.1727, 0.2503, 0.2373], ["O", "4a", 0.1744, 0.1859, 0.0493], ["O", "4a", 0.2001, 0.472, 0.9823], ["O", "4a", 0.2051, 0.033, 0.4848], ["O", "4a", 0.2047, 0.2149, 0.737], ["O", "4a", 0.2314, 0.217, 0.8909], ["O", "4a", 0.2351, 0.465, 0.1395], ["O", "4a", 0.2383, 0.283, 0.3922], ["O", "4a", 0.2611, 0.0607, 0.3275], ["O", "4a", 0.2669, 0.0009, 0.141], ["O", "4a", 0.2934, 0.3449, 0.5796], ["O", "4a", 0.2993, 0.397, 0.8293], ["O", "4a", 0.328, 0.2743, 0.3016], ["O", "4a", 0.361, 0.2195, 0.0747], ["O", "4a", 0.391, 0.1002, 0.5491], ["O", "4a", 0.3967, 0.1595, 0.7953], ["O", "4a", 0.4207, 0.4997, 0.7369], ["O", "4a", 0.4252, 0.4388, 0.0495], ["O", "4a", 0.453, 0.226, 0.9884], ["O", "4a", 0.4561, 0.0346, 0.237], ["O", "4a", 0.4561, 0.277, 0.4912], ["O", "4a", 0.4825, 0.024, 0.3884], ["O", "4a", 0.4821, 0.473, 0.888], ["O", "4a", 0.4835, 0.2826, 0.6402]]}}, "values": {"volume_Å3_per_atom": 11.43, "density_g_per_cm3": 3.47, "formation_energy_eV_per_atom": -2.424, "band_gap_eV": 4.43, "least_direct_gap_eV": 4.47, "magnetic_order": "none"}, "measured": ["The calculation began from the structure of COD 1529902 (Comptes Rendus Hebdomadaires des Seances de l'Academie des Sciences, Serie C, Sciences Chimiques (1966-) 309 199 1989)."], "notes_on_the_results": {"notes": ["Relaxed LiZnPO₄: space group Cc, 112 atoms in the primitive cell, 11.43 Å³ per atom, 3.47 g/cm³", "Neighbours: Li1, Li2, Li5, Li6 and Li8 have 4 O at 1.88 to 1.98 Å [LiO₄ tetrahedron, angles 99 to 129°]. Li3, Li4 and Li7 have 4 O at 1.87 to 1.95 Å [LiO₄ tetrahedron, angles 103 to 116°]. Zn1, Zn2, Zn3, Zn4, Zn5, Zn6, Zn7 and Zn8 have 4 O at 1.90 to 1.94 Å [ZnO₄ tetrahedron, angles 99 to 128°]. P1, P2, P3, P4, P5, P6, P7 and P8 have 4 O at 1.53 to 1.54 Å. O1, O2, O3, O4, O5, O6, O7, O8, O9, O10, O11, O12, O13, O14, O15, O16, O17, O18, O19, O20, O21, O22, O23, O24, O25, O26, O27, O28, O29, O30, O31 and O32 have 1 P at 1.53 to 1.54 Å, 1 Zn at 1.90 to 1.94 Å and 1 Li at 1.87 to 1.98 Å. The shortest Li–Zn distance is 3.01 Å.", "Formation energy: −2.424 eV per atom, from bcc Li (space group Im-3m), hcp Zn (space group P6_3/mmc), black P (space group Cmce; measured enthalpies usually start from red P or else from white P, which lies higher) and O₂ molecules.", "Magnetism: no moments survive from a start with parallel spins.", "Band gap (LDA): 4.43 eV, indirect, from a point near k = (0, 0.4, 0) to Γ. At their nearest, the two edges' k-points lie 0.26 Å⁻¹ apart. The least direct gap is 4.47 eV, at Γ. Here k is in the reciprocal axes of the conventional cell."]}, "run_times": {"this_calculation": ["The learned potential PET-MAD, first guess at the structure, which DFT may not use (112 atoms): 46 s on 4 vCPUs (AMD EPYC).", "LDA single point, 2 runs (112 atoms): 68 s (32 k-points) and 1.8 min (15 k-points, spin-polarised) on 16 vCPUs (Intel Xeon).", "LDA relaxation (112 atoms, 15 k-points, 6 steps): 90 s on 16 vCPUs (Intel Xeon).", "LDA single point with band energies, 2 runs (112 atoms, 15 k-points): 1.7 min (bands at 22 k-points) and 2.5 min (bands at 41 k-points) on 16 vCPUs (Intel Xeon).", "Together these used 2.4 vCPU-hours."]}}